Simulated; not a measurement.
{"formula": "K2PbCoCl6", "space_group": "P-1", "property": "effective masses", "method": {"name": "r²SCAN+U+rVV10 without spin–orbit coupling or phonons, as the bare bands' conductivity masses, averaged over each edge's carriers at 300 K", "program": "The DFT code and BoltzTraP2 26.3.1"}, "notes": ["A carrier's mass is the harmonic mean over directions.", "The distance to the next band is the least at one k-point, among the states within 0.1 eV of the edge.", "Spin–orbit coupling on its heavy atoms can change the masses markedly.", "The moments are held in their order, which a real crystal may have lost at 300 K. Another order, even of nearly the same energy, can halve or double a heavy mass.", "Values are capped at 50 mₑ. A heavier mass is only rough, and the interpolation's noise can make it far too light.", "These masses can depend strongly on the U, and with the same U two codes differed by a quarter in one of our tests. Real carriers in such a crystal may hop as small polarons, which are left out.", "The remaining notes are on the crystal's structure and ground state.", "In our tests on five chlorides and bromides, the gap in r²SCAN with a U was up to 1.5 eV too narrow.", "r²SCAN+U+rVV10 can choose the wrong magnetic order, or give one to a crystal that really has none."], "caution": "Some of these results are doubtful; see the notes after them.", "structure": {"cell": {"a": 7.196, "b": 7.313, "c": 7.123, "alpha": 90.31, "beta": 119.35, "gamma": 118.81}, "sites": [["K", "2i", 0.5051, 0.2716, 0.7468], ["Pb", "1a", 0, 0, 0], ["Co", "1g", 0, 0.5, 0.5], ["Cl", "2i", 0.005, 0.3368, 0.7995], ["Cl", "2i", 0.0712, 0.8262, 0.7], ["Cl", "2i", 0.4651, 0.6829, 0.6918]], "relaxed_in": "r²SCAN+U+rVV10 (U = 2.3 eV on Co)", "starting_structure": "a calculated one from the Alexandria database"}, "values": {"electron_mass_mₑ": 18, "electron_masses_by_direction_mₑ": {"at 19° from the normal to the ac plane": 9.1, "at 8° from [101]": 21, "at 18° from [10−1]": "over 50"}, "electron_density_of_states_mass_mₑ": 8.3, "effective_density_of_conduction_states_at_300_K_per_cm3": 6.1e+20, "distance_to_the_next_conduction_band_of_its_spin_eV": 0.42, "hole_mass_mₑ": 2.2, "hole_masses_by_direction_mₑ": {"at 16° from [101]": 1.1, "at 13° from b": 2.5, "at 17° from [11−1]": 21}, "hole_density_of_states_mass_mₑ": 2.7, "effective_density_of_valence_states_at_300_K_per_cm3": 1.1e+20, "distance_to_the_next_valence_band_of_its_spin_eV": 0.16}, "ground_state": {"method": "r²SCAN+U+rVV10", "program": "dft", "energy_above_hull_meV_per_atom": 47, "magnetic_order": "antiferromagnetic"}, "notes_on_the_results": {"notes": ["Electrons: 9.09 mₑ at 19° from the normal to the ac plane, 21.4 at 8° from [101] and 120 at 18° from [10−1], with a harmonic mean of 18.2. Their density-of-states mass, with all bands and valleys, is 8.35 mₑ. At the edge's own wavevector, the next band of its spin lies 0.52 eV higher. Among the states within 0.1 eV of the edge, that vertical distance falls to about 0.42 eV.", "The magnetic cell is twice as large as the crystal's primitive cell. That folds the bands, so the next band can be the same one, brought from another wavevector."], "on_the_method": {"known_error": "We have no test on magnets or on bands as narrow as its electrons', whose masses depend strongly on the functional and the U, and whose real carriers often hop as small polarons."}}, "run_times": {"this_property": ["r²SCAN+U+rVV10 single point with band energies, 5 runs (20 atoms, 75 k-points, spin-polarised): from 88 s (bands at 291 k-points) to 2.9 min (bands at 320 k-points) on 16 vCPUs (Intel Xeon), summing to 9.5 min.", "BoltzTraP2, band interpolation and Boltzmann transport (20 atoms, 8 bands, 569 irreducible k-points): 9 s on 4 vCPUs (Intel Xeon).", "Together these used 2.5 vCPU-hours."]}}